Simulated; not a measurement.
{"formula": "CrTi5(PO4)6", "space_group": "P1", "property": "relaxed structure and formation energy", "method": {"name": "r²SCAN+U (U = 1 eV on Cr and 1.4 eV on Ti)", "program": "dft", "known_error": "On oxides and halides with a U in our tests, it missed measured formation enthalpies by 0.03 eV per atom and volumes by 1% on average. Its competing phases and elements may have used any of our builds. Put on one zero, their energies agreed within 0.13 meV per atom in nine of ten, but about one magnetic run in fifty ended in another state."}, "notes": ["A learned potential took the relaxation's first steps, and DFT finished it. No distortion of lower symmetry was looked for, except any that an order of spins or orbitals brings, so the crystal may be unstable against one.", "The hull is built from a list of measured and predicted phases of these elements, in the same method. Most of those were relaxed by a learned potential and then loosely by DFT, which in a few left the potential's cell as it was.", "The energies of the metals with a U, and of O₂, F₂ and Cl₂, each have a shift that is fitted to measured formation enthalpies.", "A label such as Ti1 counts that element's sites, in the structure's order.", "The formation energy is relative to Cr's fitted energy, Ti's fitted energy, black P (measured enthalpies usually start from red P or else from white P, which lies higher) and O₂'s fitted energy.", "In our tests on oxides, the gap in r²SCAN with a U missed measured ones by 0.5 eV on average, and was about as often too wide as too narrow.", "r²SCAN+U can choose the wrong magnetic order, or give one to a crystal that really has none.", "With a U, an order of the d orbitals can distort a crystal far more than it really does."], "caution": "Some of these results are doubtful; see the notes after them.", "structure": {"cell": {"a": 8.419, "b": 8.42, "c": 8.468, "alpha": 61.57, "beta": 61.54, "gamma": 61.69}, "sites": [["Cr", "1a", 0, 0, 0], ["Ti", "1a", 0.143, 0.1436, 0.1448], ["Ti", "1a", 0.2816, 0.2824, 0.2849], ["Ti", "1a", 0.4981, 0.4994, 0.4984], ["Ti", "1a", 0.6403, 0.6402, 0.6414], ["Ti", "1a", 0.782, 0.781, 0.7844], ["P", "1a", 0.0978, 0.6873, 0.3873], ["P", "1a", 0.1819, 0.6026, 0.8915], ["P", "1a", 0.3867, 0.0972, 0.6868], ["P", "1a", 0.6019, 0.8905, 0.1821], ["P", "1a", 0.6876, 0.3862, 0.1004], ["P", "1a", 0.8898, 0.1829, 0.6054], ["O", "1a", 0.0291, 0.6358, 0.8222], ["O", "1a", 0.0471, 0.2016, 0.4066], ["O", "1a", 0.0812, 0.8855, 0.2314], ["O", "1a", 0.1416, 0.7577, 0.9589], ["O", "1a", 0.1446, 0.529, 0.3175], ["O", "1a", 0.199, 0.4035, 0.0498], ["O", "1a", 0.2317, 0.0797, 0.8842], ["O", "1a", 0.251, 0.6491, 0.4583], ["O", "1a", 0.3175, 0.1431, 0.5288], ["O", "1a", 0.3812, 0.5847, 0.735], ["O", "1a", 0.4018, 0.0487, 0.2], ["O", "1a", 0.4582, 0.2511, 0.6476], ["O", "1a", 0.5289, 0.3158, 0.1474], ["O", "1a", 0.5446, 0.899, 0.697], ["O", "1a", 0.5829, 0.7347, 0.3801], ["O", "1a", 0.6353, 0.8221, 0.0291], ["O", "1a", 0.6498, 0.4565, 0.2535], ["O", "1a", 0.6983, 0.5431, 0.9037], ["O", "1a", 0.7331, 0.3826, 0.5868], ["O", "1a", 0.7568, 0.959, 0.142], ["O", "1a", 0.8205, 0.0292, 0.6396], ["O", "1a", 0.8865, 0.2304, 0.0831], ["O", "1a", 0.8999, 0.6971, 0.5449], ["O", "1a", 0.9569, 0.1442, 0.7596]], "relaxed_in": "r²SCAN+U (U = 1 eV on Cr and 1.4 eV on Ti)", "before_relaxation": {"source": "a calculated one from the Materials Project", "space_group": "R3", "cell": {"a": 8.717, "c": 20.458}, "sites": [["Cr", "3a", 0, 0, 0], ["Ti", "3a", 0, 0, 0.1446], ["Ti", "3a", 0, 0, 0.2833], ["Ti", "3a", 0, 0, 0.5006], ["Ti", "3a", 0, 0, 0.6414], ["Ti", "3a", 0, 0, 0.7817], ["P", "9b", 0.0418, 0.6702, 0.0581], ["P", "9b", 0.0434, 0.3756, 0.5588], ["O", "9b", 0.0023, 0.1974, 0.9542], ["O", "9b", 0.0055, 0.809, 0.4529], ["O", "9b", 0.0156, 0.1835, 0.5668], ["O", "9b", 0.0172, 0.8347, 0.068], ["O", "9b", 0.1436, 0.4689, 0.4966], ["O", "9b", 0.1446, 0.6762, 0.9967], ["O", "9b", 0.163, 0.6825, 0.382], ["O", "9b", 0.1649, 0.4806, 0.8834]]}}, "values": {"formation_energy_eV_per_atom": -2.767, "energy_above_hull_meV_per_atom": 46, "band_gap_eV": 0.59, "gap_is_direct": false, "least_direct_gap_eV": 0.62, "density_g_per_cm3": 3.25, "volume_Å3_per_atom": 12.21, "magnetic_order": "ferrimagnetic", "kind_of_order_is_decided_in_this_method": false, "net_moment_μB_per_formula_unit": 2.0, "dimensions_of_bonding": 3, "is_polar": true, "nearest_neighbours_Å": {"P–O": 1.5, "Cr–O": 1.92, "Ti–O": 1.92}, "neighbours": {"Cr": "6 O (3 at 1.92, 1 at 2.00 and 2 at 2.02 Å) [CrO₆ octahedron, angles 79 to 98°]", "Ti1 and Ti4": "6 O at 2.13 to 2.21 Å", "Ti2": "6 O at 1.92 to 2.05 Å [TiO₆ octahedron, angles 81 to 98°]", "Ti3 and Ti5": "6 O at 1.94 to 2.09 Å [TiO₆ octahedron, angles 79 to 99°]", "P1, P2, P3, P4, P5 and P6": "4 O at 1.50 to 1.57 Å", "O1, O5, O8, O9, O12, O13, O16, O17 and O21": "1 P at 1.51 to 1.52 Å and 1 Ti at 1.92 to 1.96 Å (P–O–Ti 151 to 155°)", "O2, O6, O10, O11, O14, O15, O18, O19 and O23": "1 P at 1.55 to 1.57 Å and 2 Ti at 2.02 to 2.18 Å", "O3, O7 and O22": "1 P at 1.54 to 1.55 Å, 1 Cr at 2.00 to 2.02 Å and 1 Ti at 2.16 to 2.21 Å", "O4, O20 and O24": "1 P at 1.50 Å and 1 Cr at 1.92 Å (P–O–Cr 154°)"}, "shortest_distances_of_other_pairs_Å": {"Ti–Ti": 2.84, "Cr–Ti": 2.93}, "lowest_mixture_of_other_formulas": [{"formula": "TiPO4", "space_group": "Cmcm", "share_of_atoms": 0.833, "formation_energy_eV_per_atom": -2.883, "structure_is_from": "the Materials Project"}, {"formula": "CrPO4", "space_group": "Imma", "share_of_atoms": 0.167, "formation_energy_eV_per_atom": -2.47, "structure_is_from": "the Materials Project"}], "energy_above_that_mixture_meV_per_atom": 46}, "notes_on_the_results": {"notes": ["The crystal's structure is within 0.1 Å of space group R3.", "The crystal's relaxation began in space group R3 with 36 atoms in the primitive cell, and didn't keep that symmetry.", "Through its 6 O, Cr shares a face with 1 Ti, and corners with 6 P. Through its 6 O, Ti1 shares faces with 1 Cr and 1 Ti, and corners with 6 P. Through their 6 O, Ti2, Ti3 and Ti5 each share a face with 1 Ti, and corners with 6 P. Through its 6 O, Ti4 shares faces with 2 Ti, and corners with 6 P. Through its 4 O, each P shares corners with 1 Cr and 5 Ti.", "No other structure of this formula was found to lie lower.", "The magnetic order is undecided, since the lowest states are too close to rank with confidence.", "Occupations of the d shells' natural orbitals, out of 1 for each spin, with U = 1 eV on Cr and 1.4 eV on Ti: Cr, majority 0.98, 0.97 × 2, 0.27 × 2 and minority 0.22 × 2, 0.09 × 3; Ti1, majority 0.99, 0.55, 0.16, 0.14, 0.05 and minority 0.14, 0.13, 0.05 × 2, 0.04; Ti2, majority 0.53, 0.24 × 2, 0.15, 0.14 and minority 0.24, 0.23, 0.13 × 2, 0.10; Ti3, majority 0.80, 0.22 × 2, 0.12 × 2 and minority 0.21 × 2, 0.11 × 2, 0.07. Other sites are left out.", "The electrons with a U may settle in several states, and this is the lowest that a search found in this cell. The orbitals with a U have less symmetry than the starting structure, and the atoms were free to follow.", "The band gap is indirect, from the zone-boundary point k = (0.5, 0.5, 0.5) to the zone-boundary point k = (0.5, 0, 0). Both edges of the gap belong to the majority spin. The least direct gap within one spin lies at the zone-boundary point k = (0.5, 0.5, 0.5). Here k is in the reciprocal axes of the conventional cell."]}, "run_times": {"relaxation_and_ground_state": ["The learned potential PET-OMat, first guess at the structure, which DFT may not use (36 atoms): 10 s on 4 vCPUs (AMD EPYC).", "r²SCAN+U single point, 21 runs (spin-polarised): from 2.1 min (36 atoms, 3×3×3 k-mesh, light settings) to 43 min (72 atoms, 18 k-points, light settings) on 16 vCPUs (AMD EPYC), summing to 5.3 h.", "r²SCAN+U search for the lowest filling of the orbitals, 3 runs (36 atoms, spin-polarised, light settings): from 6.3 min (8 k-points) to 26 min (9 k-points) on 4 vCPUs (AMD EPYC), summing to 40 min.", "r²SCAN+U single point, 60 runs: from 13 s (36 atoms, 3×3×3 k-mesh, light settings) to 7.2 min (36 atoms, 192 k-points, spin-polarised) on 16 vCPUs (AMD EPYC), summing to 91 min.", "r²SCAN+U relaxation, 12 runs (spin-polarised): from 3.9 min (36 atoms, 108 k-points, 2 steps) to 18 min (36 atoms, 48 k-points, 25 steps) on 16 vCPUs (AMD EPYC), summing to 1.7 h.", "r²SCAN+U single point with band energies, 2 runs (36 atoms, 108 k-points, spin-polarised): 2.9 min (bands at 81 k-points) and 4.7 min (bands at 230 k-points) on 16 vCPUs (AMD EPYC).", "Together these used 141 vCPU-hours."]}}